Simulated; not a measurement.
{"formula": "C4H6F4O2", "space_group": "P2_1/c", "property": "spin–orbit splittings at the band edges", "method": {"name": "r²SCAN with spin–orbit coupling", "program": "dft", "known_error": "In our tests on 11 semiconductors with no atom heavier than tellurium, r²SCAN's split-off energies were typically 5% under the measured ones (in Carrier and Wei, arXiv:cond-mat/0403409), while its gaps are usually too narrow, and its spin splittings have had only one test against measurement (Sakano et al., arXiv:1205.3005)."}, "notes": ["The bands, and so the gap, were made self-consistent with spin–orbit coupling, with no atom moved.", "The crystal has an inversion, which with time reversal keeps every level twofold, so no band's spins are split.", "Coordinates of k are in the reciprocal axes of the conventional cell.", "The remaining notes are on the crystal's structure and ground state.", "In a crystal of molecules, the gap in r²SCAN+rVV10 was typically 35 to 45% narrower than by G₀W₀ in our tests."], "structure": {"cell": {"a": 5.25, "b": 8.465, "c": 12.267, "beta": 99.87}, "sites": [["C", "4e", 0.0509, 0.2421, 0.0412], ["C", "4e", 0.2372, 0.738, 0.9969], ["C", "4e", 0.3295, 0.6305, 0.6925], ["C", "4e", 0.336, 0.7229, 0.1221], ["H", "4e", 0.0025, 0.6345, 0.7492], ["H", "4e", 0.077, 0.1253, 0.1807], ["H", "4e", 0.1172, 0.1367, 0.003], ["H", "4e", 0.1495, 0.1555, 0.5142], ["H", "4e", 0.429, 0.6611, 0.7754], ["H", "4e", 0.4398, 0.5377, 0.6599], ["O", "4e", 0.0748, 0.5767, 0.6918], ["O", "4e", 0.1046, 0.2349, 0.158], ["F", "4e", 0.1977, 0.6035, 0.1599], ["F", "4e", 0.3159, 0.606, 0.9481], ["F", "4e", 0.3668, 0.6376, 0.4596], ["F", "4e", 0.4133, 0.1741, 0.365]], "relaxed_in": "r²SCAN+rVV10", "starting_structure": "a measured one from the Crystallography Open Database"}, "values": {"r²SCAN_gap_without_the_coupling_eV": 6.57, "r²SCAN_gap_with_the_coupling_eV": 6.57, "valence_top_at": "near k = (0.1, 0, −0.23)", "conduction_bottom_at": "zone-boundary point k = (0.5, 0, 0)", "valence_spin_splitting_meV": 0, "valence_spin_splitting_coefficient_α_eV_Å": 0, "conduction_spin_splitting_meV": 0, "conduction_spin_splitting_coefficient_α_eV_Å": 0}, "ground_state": {"method": "r²SCAN+rVV10", "program": "dft", "energy_above_hull_meV_per_atom": 243, "magnetic_order": "none"}, "notes_on_the_results": {"notes": ["Without the coupling, neither edge is a threefold level that lies clear of the other bands, so no split-off energy is given.", "The remaining notes are on the crystal's structure and ground state.", "Its volume ends 7% smaller than in the measured structure from which it began. The calculation leaves out thermal and zero-point expansion."]}, "run_times": {"this_property": ["r²SCAN single point, 2 runs (64 atoms): 6 s (20 k-points) and 10 s (72 k-points) on 16 vCPUs (AMD EPYC).", "r²SCAN single point with band energies, 2 runs (64 atoms, 20 k-points): 15 s (bands at 75 k-points) and 24 s (bands at 16 k-points) on 16 vCPUs.", "r²SCAN+SOC single point with band energies (64 atoms, 20 k-points, with a search for the band edges over many further k-points): 19 s on 16 vCPUs (AMD EPYC).", "Together these used 20 vCPU-minutes."]}}